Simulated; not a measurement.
{"formula": "WMo3Se8", "space_group": "P-6m2", "property": "infrared spectrum", "method": {"name": "r²SCAN+rVV10, from the harmonic vibrations at Γ and the Born charges, with the response to a field in r²SCAN", "program": "dft", "known_error": "In our tests of r²SCAN on 200 measured infrared and Raman lines of 41 crystals, half of the frequencies were within 1.6% and nine in ten within 7%, soft ones worst, but no intensity was compared with a measurement."}, "notes": ["By symmetry, the optical modes are 5A1′ + 5E″, seen in Raman spectra alone; 6A2″, seen in infrared spectra alone; and 6E′, seen in both Raman and infrared spectra.", "Only a few kinds of bond are examined in naming a mode's motion, so it may also stretch others.", "The lines are at their harmonic, transverse frequencies. Stability away from Γ wasn't calculated. Intensities are areas, averaged over directions and for a mole of the formula as it's written. A relative one has the largest as 100, and is null where symmetry forbids the line. Brackets give the direction of the field that is absorbed. Only the main shares of the kinetic energy are given.", "The values leave out spin–orbit coupling."], "caution": "Some of these results are doubtful; see the notes after them.", "structure": {"cell": {"a": 3.304, "c": 26.215}, "sites": [["W", "1a", 0, 0, 0], ["Mo", "1b", 0, 0, 0.5], ["Mo", "2h", "1/3", "2/3", 0.2502], ["Se", "2g", 0, 0, 0.187], ["Se", "2g", 0, 0, 0.3135], ["Se", "2h", "1/3", "2/3", 0.0635], ["Se", "2h", "1/3", "2/3", 0.4368]], "relaxed_in": "r²SCAN+rVV10", "starting_structure": "an ordered model of a disordered alloy, made by putting other elements into a structure from the Materials Project or the Crystallography Open Database and relaxing it with the learned potential PET-OMat"}, "values": {"infrared_active_lines": 12, "strongest_line_cm-1": 287, "its_intensity_km_per_mol": 254, "total_intensity_km_per_mol": 316, "highest_polar_longitudinal_frequency_cm-1": 355, "lines": [{"frequency_cm-1": 16, "symmetry": "E′ (⊥ c)", "relative_intensity": 0, "raman_active": true, "kinetic_energy": "Se 54%, W 29%, Mo 17%"}, {"frequency_cm-1": 18, "symmetry": "E″", "relative_intensity": null, "raman_active": true, "kinetic_energy": "Se 62%, Mo 38%"}, {"frequency_cm-1": 24, "symmetry": "E′ (⊥ c)", "relative_intensity": 0, "raman_active": true, "kinetic_energy": "Se 60%, Mo 32%"}, {"frequency_cm-1": 28, "symmetry": "A2″ (∥ c)", "relative_intensity": 0, "raman_active": false, "kinetic_energy": "Se 53%, W 29%, Mo 17%"}, {"frequency_cm-1": 31, "symmetry": "A1′", "relative_intensity": null, "raman_active": true, "kinetic_energy": "Se 62%, Mo 38%"}, {"frequency_cm-1": 42, "symmetry": "A2″ (∥ c)", "relative_intensity": 0, "raman_active": false, "kinetic_energy": "Se 59%, Mo 33%"}, {"frequency_cm-1": 168, "symmetry": "E″", "relative_intensity": null, "raman_active": true, "kinetic_energy": "Se 100%"}, {"frequency_cm-1": 169, "symmetry": "E′ (⊥ c)", "relative_intensity": 0, "raman_active": true, "kinetic_energy": "Se 100%"}, {"frequency_cm-1": 170, "symmetry": "E″", "relative_intensity": null, "raman_active": true, "kinetic_energy": "Se 100%"}, {"frequency_cm-1": 175, "symmetry": "E″", "relative_intensity": null, "raman_active": true, "kinetic_energy": "Se 100%", "motion": "stretches W–Se"}, {"frequency_cm-1": 244, "symmetry": "A1′", "relative_intensity": null, "raman_active": true, "kinetic_energy": "Se 100%", "motion": "stretches Mo–Se"}, {"frequency_cm-1": 246, "symmetry": "A2″ (∥ c)", "relative_intensity": 0, "raman_active": false, "kinetic_energy": "Se 100%", "motion": "stretches Mo–Se"}, {"frequency_cm-1": 247, "symmetry": "A1′", "relative_intensity": null, "raman_active": true, "kinetic_energy": "Se 100%", "motion": "stretches Mo–Se"}, {"frequency_cm-1": 247, "symmetry": "E′ (⊥ c)", "relative_intensity": 10, "raman_active": true, "kinetic_energy": "Se 54%, W 46%", "motion": "stretches W–Se"}, {"frequency_cm-1": 253, "symmetry": "A1′", "relative_intensity": null, "raman_active": true, "kinetic_energy": "Se 100%", "motion": "stretches W–Se"}, {"frequency_cm-1": 287, "symmetry": "E′ (⊥ c)", "relative_intensity": 0, "raman_active": true, "kinetic_energy": "Mo 62%, Se 38%", "motion": "stretches Mo–Se"}, {"frequency_cm-1": 287, "symmetry": "E″", "relative_intensity": null, "raman_active": true, "kinetic_energy": "Mo 62%, Se 38%", "motion": "stretches Mo–Se"}, {"frequency_cm-1": 287, "symmetry": "E′ (⊥ c)", "relative_intensity": 100, "raman_active": true, "kinetic_energy": "Mo 62%, Se 38%", "motion": "stretches Mo–Se"}, {"frequency_cm-1": 309, "symmetry": "A2″ (∥ c)", "relative_intensity": 2, "raman_active": false, "kinetic_energy": "Se 54%, W 46%", "motion": "stretches W–Se"}, {"frequency_cm-1": 353, "symmetry": "A2″ (∥ c)", "relative_intensity": 11, "raman_active": false, "kinetic_energy": "Mo 62%, Se 38%", "motion": "stretches Mo–Se"}, {"frequency_cm-1": 355, "symmetry": "A1′", "relative_intensity": null, "raman_active": true, "kinetic_energy": "Mo 62%, Se 38%", "motion": "stretches Mo–Se"}, {"frequency_cm-1": 355, "symmetry": "A2″ (∥ c)", "relative_intensity": 0, "raman_active": false, "kinetic_energy": "Mo 62%, Se 38%", "motion": "stretches Mo–Se"}]}, "ground_state": {"method": "r²SCAN+rVV10", "program": "dft", "energy_above_hull_meV_per_atom": 0, "magnetic_order": "none"}, "notes_on_the_results": {"notes": ["The Born charges, as means over directions and each element's atoms, are −0.93 for W, −1.33 for Mo and 0.61 for Se. A line's dipole needn't follow from the mean Born charges, since their principal values run from −1.62 to −0.75 for Mo and from 0.30 to 0.81 for Se.", "The lowest vibration at Γ, at 16 cm⁻¹, is too near zero to tell whether the crystal would distort.", "The remaining notes are on the crystal's structure and ground state.", "At its size, the gap in r²SCAN+rVV10 is typically 20 to 40% too narrow, by our tests, and can be under half the real one."]}, "run_times": {"this_property": ["r²SCAN+rVV10 finite-difference Γ-point phonons with their ground state (12 atoms, 200 k-points): 2.4 min on 16 vCPUs (AMD EPYC).", "r²SCAN DFPT permittivity and Born charges with their ground state (12 atoms, 200 k-points, further k-points of its own for the field's response): 38 s on 16 vCPUs (AMD EPYC).", "Together these used 48 vCPU-minutes."]}}